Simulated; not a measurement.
{"formula": "ZrTe3", "space_group": "P2_1/m", "property": "orbital make-up of the electronic states", "method": {"name": "r²SCAN+rVV10, with Löwdin's projections of the states", "program": "our DFT code", "known_error": "In our tests on 61 crystals, our DFT code and VASP agreed within 0.05 eV on a centre and 1 point on a share nine times in ten, but another choice of orbitals often changes a share by 10 to 60% of itself, and typically moves a centre by 0.1 eV, or by 0.3 for an early metal's d and 0.7 for a metal's p."}, "notes": ["Our DFT code projects the states on free atoms' orbitals, made orthogonal by Löwdin's method, and our own script averages over energy, so counts and shares are approximate.", "A shell's centre is the mean energy of the middle 80% of its filled states, over all its element's atoms, and its marks are the means around their 10% and 90% points. Its count includes its share of the bonds, so a formally empty shell has one too.", "Energies are from the Fermi level, and states are counted down to −17 eV. A shell may have gaps between its marks, so its centre is a mean and needn't be a level. Weight in a distant band can pull a mark far out, and the centre too.", "Densities of states are of both spins, and are converged to about 5%, except beside narrow peaks and in dips. Those at the Fermi level are averaged over about 0.1 eV, so beside a steep edge they take in its tail.", "The rest of the states lies in shells that aren't named, such as most elements' outer s, or in no orbital, as between the atoms. Most metals' empty p shells aren't projected on, so their neighbours' counts and shares take in part of that weight.", "These states are calculated without spin–orbit coupling, which would split Te 5p."], "values": {"filled_shells": {"Zr 4d": {"electrons_per_atom": 3.0, "centre_eV": -2.38, "lower_mark_eV": null, "upper_mark_eV": -0.8}, "Te 5s": {"electrons_per_atom": 1.8, "centre_eV": -11.11, "lower_mark_eV": -12.7, "upper_mark_eV": -7.4}, "Te 5p": {"electrons_per_atom": 4.2, "centre_eV": -2.71, "lower_mark_eV": -5.2, "upper_mark_eV": -0.9}}, "states_at_the_fermi_level_per_eV_per_atom": 0.3, "mean_states_per_eV_per_atom_in_ranges_from_the_fermi_level": {"−1.5 to 0 eV": 0.72, "−0.3 to 0 eV": 0.25, "0 to 0.3 eV": 0.25, "0 to 1.5 eV": 0.24}, "shares_at_the_fermi_level_percent": {"Te 5p": 79, "Zr 4d": 14, "Te 5s": 4, "the rest": 3}, "states_at_the_fermi_level_per_eV_per_atom_of_its_element": {"Zr 4d": 0.17, "Te 5s": 0.016, "Te 5p": 0.31}}, "structure": {"cell": {"a": 5.902, "b": 3.943, "c": 10.242, "beta": 97.89}, "sites": [["Zr", "2e", 0.2103, 0.25, 0.3332], ["Te", "2e", 0.0707, 0.25, 0.83], ["Te", "2e", 0.5941, 0.25, 0.8365], ["Te", "2e", 0.7364, 0.25, 0.4466]], "relaxed_in": "r²SCAN+rVV10", "starting_structure": "a measured one from the Crystallography Open Database"}, "ground_state": {"method": "r²SCAN+rVV10", "program": "our DFT code", "energy_above_hull_meV_per_atom": 0, "magnetic_order": "none"}, "notes_on_the_results": {"notes": ["Part of Zr 4d lies far down, among the s bands, which pull its lower mark down to −7.5 eV, so that isn't given as a value.", "Within 1.5 eV of the Fermi level the density of states, per eV and atom and averaged over about 0.1 eV, is highest (1.43) at −1.30 eV. Within 1.5 eV of the Fermi level it is lowest (0.16) at +0.40 eV."]}, "run_times": {"this_property": ["Our DFT code, r²SCAN+rVV10 single point with density of states (8 atoms, 216 k-points, 1,309-point k-mesh for the density of states): 19 s on 16 vCPUs (AMD EPYC)."]}}